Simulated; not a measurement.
{"formula": "ZnIn2SnP4", "space_group": "I-42m", "property": "dielectric response", "method": {"name": "r²SCAN perturbation theory, at 0 K", "program": "dft", "known_error": "In our tests against measurements, in r²SCAN, electronic permittivities of main-group and closed-shell compounds were typically 4% too high (65 crystals), and static ones under 20 were 4% off (85, mostly measured at room temperature)."}, "notes": ["In our tests on crystals that have gaps under 1.5 eV and no Pb or Bi, the electronic permittivity was up to 40% off.", "The indices and the reflectance, at normal incidence, hold well below the gap and above the vibrations, and the polarisability is by Clausius and Mossotti's relation. A single permittivity is a mean over directions, and the single index and the reflectance follow from the mean electronic permittivity. The principal indices are listed lowest first, and the birefringence is their spread.", "Tensors have x along a and y in the plane of a and b, and a Born tensor is that of the atom at its site's listed position, with a row for each direction of the field.", "The listed frequencies are harmonic, at Γ and transverse, with each degenerate set given once. Stability away from Γ wasn't calculated.", "The static permittivity is for a cell that keeps its shape, so it leaves out any part from a piezoelectric strain.", "The values leave out spin–orbit coupling."], "caution": "Some of these results are doubtful; see the notes after them.", "structure": {"cell": {"a": 5.775, "c": 11.587}, "sites": [["Zn", "2a", 0, 0, 0], ["In", "4d", 0, 0.5, 0.25], ["Sn", "2b", 0, 0, 0.5], ["P", "8i", 0.2401, 0.2401, 0.1189]], "relaxed_in": "r²SCAN", "starting_structure": "a calculated one, made by putting other elements into a structure from the Materials Project or the Crystallography Open Database and relaxing it with the learned potential PET-OMat"}, "values": {"static_permittivity": 12.8, "electronic_permittivity": 10.1, "ionic_permittivity": 2.67, "refractive_index": 3.19, "principal_refractive_indices": [3.184, 3.184, 3.188], "birefringence": 0.004, "reflectance_below_the_gap": 0.273, "electronic_polarisability_Å3_per_formula_unit": 34.7, "static_permittivity_tensor": [[12.8, 0, 0], [0, 12.8, 0], [0, 0, 12.8]], "electronic_permittivity_tensor": [[10.1, 0, 0], [0, 10.1, 0], [0, 0, 10.2]], "born_charges_e": [{"site": "Zn", "mean": 1.85, "tensor": [[1.93, 0, 0], [0, 1.93, 0], [0, 0, 1.67]]}, {"site": "In", "mean": 2.52, "tensor": [[2.47, -0.31, 0], [0.31, 2.47, 0], [0, 0, 2.63]]}, {"site": "Sn", "mean": 2.63, "tensor": [[2.62, 0, 0], [0, 2.62, 0], [0, 0, 2.65]]}, {"site": "P", "mean": -2.38, "tensor": [[-2.37, -0.01, 0.09], [-0.01, -2.37, 0.09], [0.03, 0.03, -2.39]]}], "infrared_active_frequencies_cm-1": [77, 99, 106, 166, 190, 304, 305, 315, 327, 339], "permittivity_that_each_adds": [0.03, 0.01, 0.0, 0.04, 0.01, 1.52, 0.83, 0.12, 0.07, 0.04], "other_optical_frequencies_cm-1": [85, 296, 305, 330, 354], "highest_polar_longitudinal_frequency_cm-1": 348}, "ground_state": {"method": "r²SCAN", "program": "dft", "energy_above_hull_meV_per_atom": 8, "magnetic_order": "none"}, "notes_on_the_results": {"notes": ["The k-mesh may be coarse for the vibrations. It wasn't refined further, since a small error in their forces would change the static permittivity by under 4%.", "The least direct gap is only 1.08 eV in r²SCAN, whose gaps are usually too narrow, so the electronic permittivity and the figures that follow from it may be too large. In our tests r²SCAN's ε∞ was 7% above measurement in GaAs, but 29% in Cu₂O, whose band edge has d states.", "Of the 2.67 that the ions add to the mean permittivity, 1.52 comes from the vibration at 304 cm⁻¹ (kinetic energy 77% P) and 0.83 from that at 305 cm⁻¹ (76% P and 10% In). The polar vibrations' mean frequency, weighted by what each adds and taken over inverse squares, is 305 cm⁻¹. That leaves out those under 304 cm⁻¹, which together add only 0.09.", "The lowest optical vibration's kinetic energy is 41% In, 24% Sn, 21% Zn and 14% P, and the highest one's 90% P.", "The remaining notes are on the crystal's structure and ground state.", "At its size, the gap in r²SCAN is typically 20 to 40% too narrow, by our tests, and can be under half the real one."]}, "run_times": {"this_property": ["r²SCAN DFPT Γ-point phonons, permittivity and Born charges with their ground state (8 atoms, 147 k-points, 8×8×8 k-mesh for the density and further k-points of its own for the field's response): 92 s on 16 vCPUs (AMD EPYC)."]}}